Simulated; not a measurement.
{"material": "amorphous Ge₃₅Te₃₆Se₂₉", "family": "infrared chalcogenide glasses", "design": {"base": "Ge", "second": "Te", "second_percent": 36, "third": "Se", "third_percent": 29, "fourth": null, "fourth_percent": 0}, "nominal_atomic_percent": {"Ge": 35.0, "Se": 29.0, "Te": 36.0}, "method": "One cell of this glass, which learned potentials quenched from the melt and DFT then relaxed. One cell's values scatter about the glass's. The melts were cooled under a load, which was chosen to bring six trial glasses near their measured densities. So fast a quench leaves more disorder than a real glass has, and the composition may really crystallise or unmix. VASP then calculated the cells in r²SCAN+rVV10 at one k-point, without spin. A cell counts as relaxed if no force is over 0.15 eV/Å. A learned potential proposes how the ions follow a strain or a field, and directions in which it slides are pinned. That can leave one cell's modulus a fifth too high. The moduli are Voigt's averages, an upper bound. Neighbours are counted within 0.4 Å of the sum of their covalent radii but not across four-membered rings, and their means are over the atoms. The mean bond length averages each kind of bond's median. The formation energy is from the elements' crystals and molecules, whose runs had their own cutoff and k-meshes, with no correction. The electrons' responses are plain r²SCAN's. The spectrum is of independent electrons on a finer mesh, with the empty bands raised by HSE06's shift. Tauc's line is fitted where α is 100,000 to 400,000 per cm. The index is at 1550 nm, from that spectrum alone. The index leaves out the defects' absorption, below the Tauc gap or under 0.25 eV in r²SCAN. A nearly gapless cell's index can be a fifth from the others'.", "check_against_measurements": {"summary": "Against measurements on chalcogenide films and glasses, this method's mean error, and its root-mean-square error in a change, were: density 3% low and 4% (32 cases, and 1 with no value); Young's modulus 14% low and 20% (32 cases); index 7% high and 11% (18 cases); dielectric constant κ 4% high and 24% (8 cases, and 2 with no value); Tauc gap 22% low and 29% (27 cases). Over amorphous materials of all sorts, they were 1% high and 2% for 50 bond lengths, and 1% high and 13% for 53 coordination numbers. Between like materials the Tauc gap did no better than predicting no change. There were too few cases to judge dielectric constant κ. No formation energy or thermal conductivity was compared.", "properties": {"density": {"bar": "met", "least_change_taken_as_resolved": "10%"}, "Young's modulus": {"bar": "missed, with an error in a change of 20%, against a bar of 13% and 44% for predicting no change", "least_change_taken_as_resolved": "22%"}, "refractive index": {"bar": "missed, with an error in a change of 11%, against a bar of 3.5% and 22% for predicting no change", "least_change_taken_as_resolved": "13%"}, "mean bond length": {"bar": "missed, with an error in a change of 2.7% among films, against a bar of 2% and 22% for predicting no change", "least_change_taken_as_resolved": "4%"}, "mean coordination number": {"bar": "missed, with an error in a change of 13% (15% among films), against a bar of 10% and 69% for predicting no change", "least_change_taken_as_resolved": "17%"}}, "failed": {"Tauc gap, between like materials": "an error in a change of 29%, against a bar of 9% and 24% for predicting no change"}}, "atoms_in_the_cell": {"Ge": 35, "Se": 29, "Te": 36}, "density_g_per_cm3": 4.919, "youngs_modulus_gpa": 20.655, "mean_coordination": 2.7, "mean_bond_length_angstrom": 2.521, "formation_energy_ev_per_atom": -0.069, "static_dielectric_constant": 13.37, "refractive_index": 3.312, "tauc_gap_ev": 0.844, "bulk_modulus_gpa": 15.548, "shear_modulus_gpa": 8.077, "electronic_dielectric_constant": 9.433, "hse06_gap_between_levels_at_gamma_ev": 0.969, "failures": [], "structure_from_the_learned_potential": {"cubic_cell_side_angstrom": 14.678, "positions_angstrom": {"Ge": [[12.86, 9.865, 12.936], [1.127, 12.18, 5.534], [1.749, 9.464, 9.953], [10.426, 12.779, 1.797], [9.009, 2.151, 0.193], [4.533, 9.683, 6.416], [5.192, 4.645, 8.452], [2.917, 5.771, 10.961], [4.087, 12.936, 10.858], [6.397, 0.57, 12.725], [7.639, 12.375, 10.499], [6.95, 6.376, 0.892], [10.489, 13.502, 8.271], [0.933, 11.285, 3.18], [9.579, 12.779, 5.129], [12.606, 1.8, 8.316], [11.296, 4.304, 6.055], [11.232, 4.827, 9.657], [0.551, 12.839, 11.96], [2.218, 7.159, 7.665], [12.23, 9.551, 1.775], [8.637, 10.111, 7.858], [4.117, 2.723, 4.243], [8.524, 6.073, 7.7], [2.117, 5.822, 4.172], [1.358, 11.461, 8.577], [14.308, 3.26, 11.279], [1.952, 14.548, 3.31], [9.71, 8.361, 14.176], [8.179, 10.529, 2.489], [6.743, 2.404, 1.295], [14.286, 3.181, 3.25], [11.757, 1.295, 2.365], [1.81, 9.342, 12.432], [9.948, 4.339, 2.733]], "Se": [[14.664, 2.753, 8.948], [2.146, 7.925, 5.389], [10.492, 4.019, 0.425], [8.953, 4.109, 6.42], [8.125, 6.737, 13.512], [14.556, 8.237, 13.283], [9.738, 2.127, 3.586], [9.097, 5.838, 10.004], [10.762, 2.475, 9.629], [12.302, 5.671, 7.701], [10.752, 9.098, 12.132], [3.153, 11.837, 6.893], [9.106, 14.642, 6.783], [2.115, 11.594, 13.253], [6.229, 6.5, 7.321], [8.574, 10.385, 0.146], [5.973, 2.627, 7.379], [4.346, 5.06, 4.506], [0.446, 4.503, 5.148], [11.858, 5.229, 3.923], [12.803, 14.118, 8.301], [5.41, 8.216, 1.261], [10.77, 11.194, 7.68], [12.333, 2.191, 6.007], [12.746, 11.267, 0.196], [0.52, 13.266, 1.9], [10.502, 0.255, 0.346], [0.049, 14.63, 13.45], [14.277, 11.124, 7.005]], "Te": [[4.285, 13.409, 3.747], [5.46, 4.805, 11.005], [0.808, 0.095, 5.64], [1.952, 3.582, 12.334], [2.629, 4.634, 7.974], [1.965, 6.214, 1.591], [8.192, 6.207, 3.172], [12.761, 5.366, 11.644], [14.011, 9.274, 3.622], [9.842, 13.644, 10.746], [9.501, 8.11, 6.449], [5.928, 13.553, 8.789], [11.702, 7.238, 0.753], [11.891, 13.719, 3.903], [4.299, 12.075, 1.372], [0.084, 7.777, 8.991], [6.661, 2.123, 3.855], [1.6, 13.829, 9.7], [8.284, 2.288, 12.396], [7.682, 9.79, 10.25], [3.729, 7.762, 12.975], [5.419, 4.389, 0.306], [13.315, 11.444, 10.921], [12.891, 1.267, 12.272], [6.725, 11.456, 6.654], [6.696, 12.657, 12.871], [3.742, 1.497, 6.624], [5.109, 0.669, 0.285], [4.713, 0.905, 10.773], [2.742, 9.879, 2.035], [6.308, 9.023, 3.528], [10.47, 10.089, 3.621], [2.239, 2.291, 2.357], [7.883, 13.125, 2.841], [14.322, 4.838, 1.13], [4.07, 8.576, 8.987]]}}, "structure_relaxed_by_dft": {"cubic_cell_side_angstrom": 14.708, "positions_angstrom": {"Ge": [[12.861, 9.879, 12.959], [1.198, 12.167, 5.492], [1.774, 9.553, 9.962], [10.462, 12.786, 1.77], [9.01, 2.101, 0.144], [4.51, 9.72, 6.334], [5.204, 4.68, 8.506], [2.953, 6.036, 11.008], [4.132, 13.16, 10.818], [6.162, 0.594, 12.714], [7.48, 12.308, 10.333], [7.033, 6.339, 0.916], [10.461, 13.484, 8.298], [0.962, 11.287, 3.145], [9.643, 12.863, 5.139], [12.635, 1.761, 8.421], [11.335, 4.191, 6.091], [11.157, 4.763, 9.642], [0.551, 12.932, 11.997], [2.237, 7.199, 7.702], [12.289, 9.548, 1.809], [8.717, 10.028, 7.688], [4.166, 2.723, 4.258], [8.546, 6.02, 7.639], [2.149, 5.79, 4.24], [1.427, 11.538, 8.544], [14.311, 3.422, 11.378], [2.011, 14.572, 3.272], [9.711, 8.454, 14.24], [8.196, 10.588, 2.55], [6.823, 2.348, 1.358], [13.909, 3.441, 3.377], [11.863, 1.259, 2.151], [1.814, 9.445, 12.438], [10.006, 4.291, 2.686]], "Se": [[14.685, 2.769, 9.088], [2.109, 7.936, 5.417], [10.505, 4.012, 0.368], [8.985, 4.028, 6.374], [8.184, 6.762, 13.558], [14.606, 8.277, 13.24], [9.916, 2.083, 3.531], [9.017, 5.751, 9.955], [10.708, 2.422, 9.611], [12.345, 5.565, 7.733], [10.723, 9.179, 12.166], [3.214, 11.951, 6.874], [9.076, 14.638, 6.799], [2.052, 11.656, 13.347], [6.264, 6.49, 7.262], [8.493, 10.446, 0.18], [5.982, 2.602, 7.572], [4.398, 5.068, 4.508], [0.494, 4.435, 5.225], [11.921, 5.225, 3.967], [12.804, 14.103, 8.427], [5.519, 8.101, 1.344], [10.834, 11.198, 7.626], [12.381, 2.071, 6.07], [12.736, 11.264, 0.212], [0.577, 13.266, 1.846], [10.424, 0.152, 0.201], [0.182, 0.061, 13.501], [14.396, 11.088, 6.971]], "Te": [[4.309, 13.385, 3.768], [5.462, 5.0, 11.039], [0.85, 0.063, 5.601], [1.767, 4.073, 12.563], [2.656, 4.663, 7.964], [2.044, 6.13, 1.662], [8.286, 6.184, 3.189], [12.59, 5.399, 11.667], [14.113, 9.213, 3.606], [9.706, 13.537, 10.747], [9.74, 7.97, 6.461], [5.869, 13.404, 8.692], [11.733, 7.266, 0.741], [11.979, 13.795, 3.833], [4.39, 12.055, 1.372], [0.095, 7.805, 9.073], [6.726, 2.148, 3.927], [1.519, 13.899, 9.699], [8.151, 2.25, 12.398], [7.724, 9.69, 10.061], [3.748, 7.89, 13.006], [5.503, 4.331, 0.334], [13.307, 11.547, 11.008], [13.014, 1.485, 12.588], [6.978, 11.091, 6.043], [6.586, 12.684, 12.758], [3.798, 1.534, 6.653], [5.27, 0.517, 0.438], [4.063, 1.09, 11.331], [2.808, 9.888, 2.088], [6.372, 9.07, 3.662], [10.541, 10.181, 3.636], [2.322, 2.274, 2.375], [7.949, 13.22, 2.902], [14.306, 5.018, 1.192], [4.115, 8.663, 8.974]]}}, "run_times": ["melt and quench on a learned NEP in LAMMPS, and an anneal on PET-MAD-S 1.6, 6 runs (100 atoms): 683 to 1,253 s each on 4 vCPUs (AMD EPYC, Intel Xeon).", "r²SCAN+rVV10 relaxation in VASP, 6 runs (100 atoms): 348 to 1,415 s each on 16 vCPUs (AMD EPYC, Intel Xeon).", "r²SCAN response to a field in VASP, 3 runs (100 atoms): 1,481 to 2,305 s each on 16 vCPUs (AMD EPYC, Intel Xeon).", "r²SCAN+rVV10 force constants in VASP, 3 runs (100 atoms): 511 to 650 s each on 16 vCPUs (AMD EPYC).", "r²SCAN+rVV10 elastic constants in VASP, 6 runs (100 atoms): 825 to 995 s each on 16 vCPUs (AMD EPYC, Intel Xeon).", "HSE06 levels in VASP, 4 runs (100 atoms): 166 to 226 s each on 16 vCPUs (AMD EPYC, Intel Xeon).", "r²SCAN optical spectrum in VASP, 4 runs (100 atoms): 501 to 666 s each on 16 vCPUs (AMD EPYC, Intel Xeon).", "r²SCAN response to a field in VASP, with no result: 152 s on 16 vCPUs (AMD EPYC)."]}